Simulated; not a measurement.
{"formula": "La6Ru2Zn", "space_group": "C2/m", "property": "relaxed structure and formation energy", "method": {"name": "r²SCAN", "program": "dft", "known_error": "On alloys and other crystals with few anions or none in our tests, it missed measured formation enthalpies by 0.05 eV per atom and volumes by 1.5% on average. Its competing phases and elements may have used any of our builds. Put on one zero, their energies agreed within 0.13 meV per atom in nine of ten, but about one magnetic run in fifty ended in another state."}, "notes": ["The hull is built from a list of measured and predicted phases of these elements, in the same method. Most of those were relaxed by a learned potential and then loosely by DFT, which in a few left the potential's cell as it was.", "In our tests the cohesive energies of 22 transition metals missed by 0.4 eV per atom on average, and a compound carries its elements' errors in proportion.", "The states at the Fermi level are averaged over about 0.1 eV.", "A label such as La1 counts that element's sites, in the structure's order.", "The formation energy is relative to double hcp La, hcp Ru and hcp Zn.", "Our list of phases has no other structure of this formula, so none was compared."], "values": {"formation_energy_eV_per_atom": -0.219, "energy_above_hull_meV_per_atom": 87, "cohesive_energy_eV_per_atom": 4.4, "band_gap_eV": 0.0, "states_at_fermi_level_per_eV_per_atom": 0.89, "unenhanced_sommerfeld_coefficient_mJ_per_K2_per_mol_of_atoms": 2.09, "density_g_per_cm3": 6.91, "volume_Å3_per_atom": 29.38, "magnetic_order": "none", "dimensions_of_bonding": 3, "is_polar": false, "nearest_neighbours_Å": {"La–Ru": 2.76, "La–Zn": 3.14}, "neighbours": {"La1": "1 Zn at 3.14 Å, 4 Ru (2 at 3.19 and 2 at 3.31 Å) and 8 La at 3.63 to 3.95 Å", "La2": "2 Ru at 2.76 and 2.90 Å (70° apart), 2 Zn at 3.35 and 3.89 Å and 8 La at 3.56 to 3.95 Å", "Ru": "8 La at 2.76 to 3.31 Å and 2 Ru at 3.26 Å", "Zn": "10 La (2 at 3.14, 4 at 3.35 and 4 at 3.89 Å)"}, "lowest_mixture_of_other_formulas": [{"formula": "La4Ru", "space_group": "I4_1/amd", "share_of_atoms": 0.59, "formation_energy_eV_per_atom": -0.244, "structure_is_from": "Alexandria"}, {"formula": "La5Ru3Zn2", "space_group": "I2_13", "share_of_atoms": 0.347, "formation_energy_eV_per_atom": -0.392, "structure_is_by_analogy": true}, {"formula": "LaZn2", "space_group": "Imma", "share_of_atoms": 0.062, "formation_energy_eV_per_atom": -0.4, "structure_is_from": "the Materials Project"}], "energy_above_that_mixture_meV_per_atom": 87}, "structure": {"cell": {"a": 6.526, "b": 10.672, "c": 7.644, "beta": 96.59}, "sites": [["La", "4i", 0.2287, 0, 0.8847], ["La", "8j", 0.19, 0.3169, 0.7107], ["Ru", "4g", 0, 0.2455, 0], ["Zn", "2c", 0, 0, 0.5]], "relaxed_in": "r²SCAN", "before_relaxation": {"source": "a calculated one from the Alexandria database", "space_group": "C2/m", "cell": {"a": 6.505, "b": 10.619, "c": 7.731, "beta": 97.02}, "sites": [["La", "4i", 0.2283, 0, 0.883], ["La", "8j", 0.19, 0.3199, 0.7095], ["Ru", "4g", 0, 0.2439, 0], ["Zn", "2c", 0, 0, 0.5]]}}, "notes_on_the_results": {"notes": ["DFT reaches this structure both by itself and after a learned potential has taken the relaxation's first steps. No distortion of lower symmetry was looked for, except any that an order of spins or orbitals brings, so the crystal may be unstable against one.", "No lower state came from starting with parallel or opposed spins."]}, "run_times": {"relaxation_and_ground_state": ["The learned potential PET-MAD, first guess at the structure, which DFT may not use (9 atoms): 18 s on 4 vCPUs (AMD EPYC).", "r²SCAN single point, 3 runs (9 atoms): from 25 s (144 k-points, light settings) to 1.7 min (45 k-points, spin-polarised) on 4 vCPUs (Intel Xeon), summing to 3.7 min.", "r²SCAN single point, 15 runs: from 9 s (9 atoms, 360 k-points) to 2.3 min (18 atoms, 72 k-points, spin-polarised, light settings) on 16 vCPUs, summing to 11 min.", "r²SCAN relaxation, 2 runs (9 atoms): 13 s (60 k-points, 5 steps) and 31 s (180 k-points, 8 steps) on 16 vCPUs (Intel Xeon).", "r²SCAN single point with band energies (9 atoms, 192 k-points, bands at 243 k-points): 23 s on 16 vCPUs (AMD EPYC).", "Together these used 3.5 vCPU-hours."]}}